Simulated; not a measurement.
{"formula": "La5In3", "space_group": "I4/mcm", "property": "magnetic ground state among collinear orders", "method": {"name": "r²SCAN", "program": "dft", "known_error": "On metals with no moment on V to Ni or in an f shell in our tests, it told rightly whether a magnet has a net moment or is an antiferromagnet in 4 of 7, gave moments to 7 of 18 that have no magnetic order, and made weak magnets' moments several times too large. Its competing phases and elements may have used any of our builds. Put on one zero, their energies agreed within 0.13 meV per atom in nine of ten, but about one magnetic run in fifty ended in another state."}, "notes": ["The moments are spins alone, and a site's is that within a sphere whose radius is about 0.4 of its atom's shortest bond.", "A label such as La1 counts that element's sites, in the structure's order.", "The polarisation is averaged over about 0.1 eV.", "r²SCAN can give a metal moments that are too large, or that the real one lacks, and can choose the wrong order."], "caution": "Some of these results are doubtful; see the notes after them.", "values": {"magnetic_order": "ferromagnetic", "kind_of_order_is_decided_in_this_method": true, "net_moment_μB_per_formula_unit": 1.06, "magnetisation_T": 0.047, "site_moments_μB": {"La1": 0.23, "La2": 0.08, "In2": -0.06}, "spin_polarisation_at_fermi_level_percent": 26, "list_of_orders": [{"order": "parallel spins", "energy_meV_per_magnetic_atom": 0}, {"order": "spins opposed in half of the La1–La1 pairs at 9.18 Å", "energy_meV_per_magnetic_atom": 17.5}, {"order": "spins opposed in all of the La1–La1 pairs at 9.18 Å", "energy_meV_per_magnetic_atom": 18.9}, {"order": "no moments", "energy_meV_per_magnetic_atom": 29}]}, "structure": {"cell": {"a": 12.976, "c": 6.306}, "sites": [["La", "4b", 0, 0.5, 0.25], ["La", "16k", 0.0869, 0.2195, 0], ["In", "4a", 0, 0, 0.25], ["In", "8h", 0.1601, 0.6601, 0]], "relaxed_in": "r²SCAN", "starting_structure": "a calculated one, made by putting other elements into a structure from the Materials Project or the Crystallography Open Database and relaxing it with the learned potential PET-OMat"}, "ground_state": {"method": "r²SCAN", "program": "dft", "energy_above_hull_meV_per_atom": 0}, "notes_on_the_results": {"notes": ["By their coarse meshes of k-points, the list's energies can be several meV off.", "Learned potentials relaxed some other structures of this formula and put them higher, and DFT didn't calculate them, so one may still be lower.", "This is the lowest state found from ten collinear starts. The list's distances and energies, per magnetic atom, are from rougher runs with fewer k-points, on the structure relaxed from parallel spins. Most of the moment lies outside the spheres of the atoms that count as magnetic, so these energies aren't couplings between those atoms' spins. The atoms that count as magnetic here are 1/5 of the La."]}}